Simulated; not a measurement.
{"formula": "BeO", "space_group": "P4_2/mnm", "property": "point defect", "of": {"defect": "F on O's site"}, "method": {"name": "HSE06 supercell at one k-point, with the atoms held where r²SCAN left them after a search in PBEsol, and corrected for its size", "program": "VASP 6.6.1, with our DFT code for the band gap and the permittivities, and pydefect 0.10.1 for the correction", "known_error": "Twenty donors' levels were 0.13 eV from measured ones on average, but the eight deeper than 0.1 eV were 0.3 off and the worst 1.2."}, "notes": ["Charges from +1 to −1 were calculated, in a supercell of 128 atoms whose images lie 10.7 Å apart. There, at one mean-value k-point, away from Γ, VASP relaxed ten defect structures with PBEsol, and then, with r²SCAN, the best at each charge that the defect held. A relaxation stops, often at its first step in the second functional, once it is predicted to gain under 4 meV more in the first or 8 meV in the second, and that gain is counted. One that runs out of steps may have up to 50 meV left. The size correction (after Kumagai and Oba) uses a static permittivity of 5.7 to 7.3 by axis.", "Only the nearest neighbours are listed, so longer bonds may be left out.", "The remaining notes are on the crystal's structure and ground state.", "A real form can lie above another if it is made at high pressure or temperature. DFT can also misrank two forms, as r²SCAN puts rutile above anatase, and hcp Co above bcc.", "The gap in r²SCAN is typically 20 to 30% too narrow, by our tests."], "caution": "Some of these results are doubtful; see the notes after them.", "values": {"host_band_gap_eV": 9.14, "stable_charges": [1, -1], "transition_levels": [{"charges": "+1/-1", "above_valence_band_eV": 7.31, "below_conduction_band_eV": 1.83}]}, "structure": {"cell": {"a": 4.604, "c": 2.683}, "sites": [["Be", "4f", 0.1733, 0.1733, 0], ["O", "4g", 0.1889, 0.8111, 0]], "relaxed_in": "r²SCAN", "starting_structure": "a calculated one from the Materials Project"}, "ground_state": {"method": "r²SCAN", "program": "our DFT code", "energy_above_hull_meV_per_atom": 15, "magnetic_order": "none"}, "notes_on_the_results": {"notes": ["VASP then ran HSE06 on three of the defect's structures and on the perfect cell, with the atoms held. Those are the states that were stable in r²SCAN or might become so, and the hybrid hasn't tested any other charge. The valence-band top is the perfect cell's highest level, moved by r²SCAN's step from its k-point to the true top, and the gap of 9.1 eV is HSE06's by our DFT code.", "As the Fermi level rises through the gap, the defect's charge goes from +1 to −1. (+1/−1) lies 7.31 eV above the valence-band top and 1.83 eV below the conduction-band bottom. It takes more than one electron at once (negative U), and there the charge 0 lies 0.58 eV higher.", "Counting from the valence-band top, the study from r²SCAN's energies, in the same gap, has (+1/−1) at 7.43 eV.", "At a charge of +1, it has 4 Be at 1.72 to 1.96 Å, where O had 4 Be at 1.61 to 1.67 Å. At a charge of −1, it has 3 Be at 1.56 to 1.80 Å, where O had 4 Be at 1.61 to 1.67 Å (of which 1 Be is now 2.50 Å away), and lies 1.0 Å off the site, and one Be atom has moved 0.8 Å towards the defect's site.", "HSE06 often makes so wide a gap too narrow, by a few tenths of an eV or, in the widest, by over 2 eV, so levels may lie further from one edge or both than is given, and one just inside the true gap may be missed.", "The remaining notes are on the crystal's structure and ground state.", "The crystal lies 15 meV per atom above another structure of this formula, a measured one (COD 9008861) in space group P6_3mc."]}, "run_times": {"this_property": ["Our DFT code, r²SCAN single point (8 atoms, 160 k-points): 4 s on 4 vCPUs (AMD EPYC).", "Our DFT code, HSE06 single point with band energies (8 atoms, 108 k-points, bands at 1 k-point): 7 s on 16 vCPUs (AMD EPYC).", "Our DFT code, r²SCAN single point with band energies (8 atoms, 539 k-points, bands at 4 k-points): 5 s on 4 vCPUs (AMD EPYC).", "Our DFT code, r²SCAN DFPT Γ-point phonons, permittivity and Born charges with their ground state (8 atoms, 160 k-points, further k-points of its own for the field's response): 12 s on 4 vCPUs (AMD EPYC).", "pydefect, finite-size charge corrections, 11 runs: 2 to 3 s each on 4 vCPUs, summing to 27 s.", "Its runs, timed or not, include those on the perfect crystal, and the semilocal search for the defect's structures."]}}